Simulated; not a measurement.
{"formula": "FeSc2S4", "space_group": "Fd-3m", "property": "infrared spectrum", "method": {"name": "r²SCAN+U (U = 2.5 eV on Fe), from the harmonic vibrations at Γ and the Born charges, with those charges from Berry phases, and with the electronic permittivity in PBEsol+U (U = 3.5 eV on Fe)", "program": "dft", "known_error": "In our tests of r²SCAN on 200 measured infrared and Raman lines of 41 crystals, half of the frequencies were within 1.6% and nine in ten within 7%, soft ones worst, but no intensity was compared with a measurement; none of those tests was on a magnet or was in r²SCAN+U."}, "notes": ["By symmetry, the optical modes are A1g + Eg + 3T2g, seen in Raman spectra alone; 4T1u, seen in infrared spectra alone; and 2A2u + 2Eu + T1g + 2T2u, seen in neither.", "Only a few kinds of bond are examined in naming a mode's motion, so it may also stretch others.", "The magnetic order has less symmetry than the atoms, and the modes are averaged over its domains, so any splitting that it causes is left out.", "The lines are at their harmonic, transverse frequencies. Stability away from Γ wasn't calculated. Intensities are areas, averaged over directions and for a mole of the formula as it's written. A relative one has the largest as 100, and is null where symmetry forbids the line. Only the main shares of the kinetic energy are given.", "The remaining notes are on the crystal's structure and ground state.", "r²SCAN can choose the wrong magnetic order, or give one to a crystal that really has none."], "caution": "The crystal's structure or ground state is in some doubt; see the notes after the results.", "structure": {"origin_choice": 2, "cell": {"a": 10.501}, "sites": [["Fe", "8a", 0.125, 0.125, 0.125], ["Sc", "16d", 0.5, 0.5, 0.5], ["S", "32e", 0.2544, 0.2544, 0.2544]], "relaxed_in": "r²SCAN", "starting_structure": "a measured one from the Crystallography Open Database"}, "values": {"infrared_active_lines": 4, "strongest_line_cm-1": 232, "its_intensity_km_per_mol": 3116, "total_intensity_km_per_mol": 4772, "highest_polar_longitudinal_frequency_cm-1": 388, "lines": [{"frequency_cm-1": 97, "symmetry": "T2u", "relative_intensity": null, "raman_active": false, "kinetic_energy": "Sc 61%, S 39%"}, {"frequency_cm-1": 115, "symmetry": "T1u", "relative_intensity": 3, "raman_active": false, "kinetic_energy": "Fe 44%, S 31%, Sc 25%"}, {"frequency_cm-1": 140, "symmetry": "T2g", "relative_intensity": null, "raman_active": true, "kinetic_energy": "Fe 84%, S 16%"}, {"frequency_cm-1": 152, "symmetry": "Eu", "relative_intensity": null, "raman_active": false, "kinetic_energy": "Sc 77%, S 23%"}, {"frequency_cm-1": 205, "symmetry": "T1g", "relative_intensity": null, "raman_active": false, "kinetic_energy": "S 100%"}, {"frequency_cm-1": 211, "symmetry": "Eg", "relative_intensity": null, "raman_active": true, "kinetic_energy": "S 100%"}, {"frequency_cm-1": 232, "symmetry": "T1u", "relative_intensity": 100, "raman_active": false, "kinetic_energy": "Sc 57%, S 43%"}, {"frequency_cm-1": 242, "symmetry": "T2u", "relative_intensity": null, "raman_active": false, "kinetic_energy": "S 61%, Sc 39%"}, {"frequency_cm-1": 260, "symmetry": "T1u", "relative_intensity": 10, "raman_active": false, "kinetic_energy": "Fe 36%, Sc 33%, S 32%", "motion": "stretches Fe–S"}, {"frequency_cm-1": 264, "symmetry": "T2g", "relative_intensity": null, "raman_active": true, "kinetic_energy": "S 94%"}, {"frequency_cm-1": 268, "symmetry": "Eu", "relative_intensity": null, "raman_active": false, "kinetic_energy": "S 77%, Sc 23%"}, {"frequency_cm-1": 289, "symmetry": "A2u", "relative_intensity": null, "raman_active": false, "kinetic_energy": "Sc 53%, S 47%"}, {"frequency_cm-1": 318, "symmetry": "T2g", "relative_intensity": null, "raman_active": true, "kinetic_energy": "S 90%", "motion": "stretches Fe–S"}, {"frequency_cm-1": 337, "symmetry": "T1u", "relative_intensity": 41, "raman_active": false, "kinetic_energy": "Sc 52%, S 48%"}, {"frequency_cm-1": 359, "symmetry": "A1g", "relative_intensity": null, "raman_active": true, "kinetic_energy": "S 100%", "motion": "stretches Fe–S"}, {"frequency_cm-1": 368, "symmetry": "A2u", "relative_intensity": null, "raman_active": false, "kinetic_energy": "S 53%, Sc 47%"}]}, "ground_state": {"method": "r²SCAN", "program": "dft", "energy_above_hull_meV_per_atom": 29, "magnetic_order": "antiferromagnetic"}, "notes_on_the_results": {"notes": ["In r²SCAN the gap is under 0.3 eV, so the crystal was relaxed again in r²SCAN+U, with a U of 2.5 eV on Fe. These results are for that crystal, and the structure that is given is the one from which it began. The new cell is 1.7% larger, and its gap on the k-mesh is 1.48 eV. HSE06 gave no electronic permittivity. The response to a field didn't converge with the k-points of our usual mesh, and no finer one was run. So PBEsol stood in for HSE06, with a U of 3.5 eV on Fe. In our tests PBEsol+U's value was 8 to 34% above HSE06's in seven magnets, and 81% in one with a narrow gap, so it doesn't compare well with another crystal's in HSE06.", "The Born charges, as means over directions and each element's atoms, are 2.68 for Fe, 3.82 for Sc and −2.58 for S. A flat surface's strongest phonon polariton, at which the permittivity is −1, lies at 381 cm⁻¹.", "The remaining notes are on the crystal's structure and ground state.", "In its magnetic order, a distortion strains the crystal by up to 0.5% and shifts atoms by up to 0.02 Å, which is averaged out in the structure that is given.", "Calculated moments can open a gap as narrow as this crystal's in one that is really a metal, as r²SCAN's do in TaSe₂, though a real gap may also be wider."]}, "run_times": {"this_property": ["r²SCAN+U single point, 3 runs (28 atoms, spin-polarised): from 12 s to 24 s (both of those: 3×3×3 k-mesh) on 16 vCPUs (AMD EPYC), summing to 59 s.", "r²SCAN+U search for the lowest filling of the orbitals (28 atoms, 4 k-points, spin-polarised, light settings): 1.8 min on 4 vCPUs (AMD EPYC).", "r²SCAN+U relaxation (28 atoms, 3×3×3 k-mesh, spin-polarised, 5 steps): 22 s on 16 vCPUs (AMD EPYC).", "r²SCAN+U single point with band energies, 2 runs (28 atoms, 72 k-points, spin-polarised): 23 s (bands at 8 k-points) and 41 s (bands at 43 k-points) on 16 vCPUs (AMD EPYC).", "r²SCAN+U finite-difference Γ-point phonons with their ground state (28 atoms, 36 k-points, spin-polarised): 29 min on 16 vCPUs (AMD EPYC).", "r²SCAN+U single point with Berry-phase polarisation, 16 runs (28 atoms, 48 k-points, spin-polarised): 1.7 to 4.5 min each on 16 vCPUs (AMD EPYC), summing to 56 min.", "HSE06 single point, with its SCF unconverged (28 atoms, 8 k-points, spin-polarised): 92 s on 16 vCPUs (AMD EPYC).", "HSE06 single point (28 atoms, 8 k-points, spin-polarised): 7.0 min on 16 vCPUs (AMD EPYC).", "HSE06 DFPT permittivity and Born charges with their ground state (28 atoms, 8 k-points, spin-polarised): 44 min on 32 vCPUs (AMD EPYC).", "PBEsol+U single point, 2 runs (28 atoms, 3×3×3 k-mesh, spin-polarised): 55 to 64 s each on 4 vCPUs (AMD EPYC).", "PBEsol+U single point (28 atoms, 72 k-points, spin-polarised): 21 s on 16 vCPUs (AMD EPYC).", "PBEsol+U search for the lowest filling of the orbitals (28 atoms, 4 k-points, spin-polarised, light settings): 2.2 min on 4 vCPUs (AMD EPYC).", "PBEsol+U single point with band energies, 2 runs (28 atoms, 72 k-points, spin-polarised): 27 s (bands at 8 k-points) and 47 s (bands at 43 k-points) on 16 vCPUs (AMD EPYC).", "PBEsol+U DFPT permittivity and Born charges with their ground state, 2 runs (28 atoms, spin-polarised): 2.4 min (8 k-points) and 7.5 min (36 k-points, 144-point k-mesh for the field's response in a reduced basis) on 16 vCPUs (AMD EPYC).", "Together these used 52 vCPU-hours."]}}